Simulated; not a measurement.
{"formula": "KTeOF3", "space_group": "P4_2/n", "property": "refractive index and optical absorption", "method": {"name": "r²SCAN by independent particles, moved to HSE06's gap, without excitons, local fields, phonons or spin–orbit coupling", "program": "dft", "known_error": "In our tests on 54 crystals with direct gaps over 1.2 eV, it missed the refractive index measured below the gap by 3% on average, while Abbe numbers were about a quarter too high, and absorption near the edge was often only half the measured."}, "notes": ["If p, d or f levels of Te form a band edge, spin–orbit coupling mixes them, which can brighten a weak or forbidden transition, though not one that parity forbids, and can shrink the spread between polarisations.", "The remaining notes are on the crystal's structure and ground state.", "The gap of a halide in r²SCAN is typically 25 to 35% too narrow, by our tests."], "values": {"refractive_index_at_long_wavelengths": 1.65, "electronic_permittivity": 2.71, "refractive_index_at_589_nm": 1.67, "refractive_index_at_589_nm_by_polarisation": {"across c": 1.67, "along c": 1.68}, "birefringence_at_long_wavelengths": 0.009, "birefringence_at_589_nm": 0.01, "abbe_number": 39, "onset_of_direct_absorption_at_1_per_μm_eV": 5.93, "onset_above_band_gap_eV": 0.2, "onset_of_direct_absorption_at_10_per_μm_eV": 6.15, "direct_absorption_at_589_nm_per_μm": 0, "efficiency_of_an_ideal_solar_cell_0.5_μm_thick_by_direct_absorption_percent": 0.0}, "structure": {"origin_choice": 2, "cell": {"a": 10.078, "c": 7.896}, "sites": [["K", "2a", 0.25, 0.25, 0.25], ["K", "2b", 0.25, 0.25, 0.75], ["K", "4c", 0, 0, 0], ["Te", "8g", 0.0939, 0.6192, 0.0397], ["O", "8g", 0.004, 0.0304, 0.6506], ["F", "8g", 0.0105, 0.2356, 0.3918], ["F", "8g", 0.0692, 0.256, 0.9887], ["F", "8g", 0.1055, 0.6888, 0.2796]], "relaxed_in": "r²SCAN", "starting_structure": "a measured one from the Crystallography Open Database"}, "ground_state": {"method": "r²SCAN", "program": "dft", "energy_above_hull_meV_per_atom": 0, "magnetic_order": "none"}, "notes_on_the_results": {"notes": ["Every transition is moved up by 0.87 eV, which makes the least direct gap 5.77 eV, as in HSE06. The band gap in HSE06 is 5.74 eV, and without phonons nothing is absorbed between the two.", "The transition across r²SCAN's least direct gap, at Γ, is forbidden or nearly so: its Kane energy 2|p|²/m is under 0.01 eV. The first transition at that point whose mean Kane energy is 1 eV or more lies 0.40 eV higher.", "Some polarisation reaches 1 per μm at 5.91 eV, and at 6.00 eV all of them do, a spread of 0.09 eV. By axis, it is first reached at 5.91 eV across c and 6.00 eV along c.", "Up to 13 eV, the mean ε₂, smoothed by 0.1 eV, has peaks of 3.4 at 6.5 eV, 3.4 at 8.0 eV, 2.4 at 9.4 eV and 1.5 at 12.8 eV.", "The onsets share the error of HSE06's gap. In our tests on crystals other than halides to which it gave 4 to 6 eV, HSE06 missed 14 measured band gaps by 0.4 eV on average, nearly always too narrow, and 28 edges of absorption by as much, either way."]}, "run_times": {"this_property": ["HSE06 single point with band energies (48 atoms, 8 k-points, bands at 5 k-points): 33 s on 32 vCPUs (AMD EPYC).", "r²SCAN single point with independent-particle optics (48 atoms, 24 k-points, 12-point k-mesh for the optics, 369 bands, k·p interpolation between the k-points): 47 s on 16 vCPUs (AMD EPYC).", "r²SCAN single point with independent-particle optics (48 atoms, 24 k-points, 1 k-point for the optics, 98 empty bands): 36 s on 16 vCPUs (AMD EPYC).", "Together these used 40 vCPU-minutes."]}}